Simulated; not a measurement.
{"formula": "C7H18N2O6", "space_group": "P2_1", "property": "electric field gradients and quadrupole couplings", "method": {"name": "r²SCAN+rVV10", "program": "dft", "known_error": "In our tests on 74 crystals, 83 quadrupole couplings of various elements lay typically 10% from the measured ones, and within 25% four times in five, though small ones can be far off."}, "notes": ["The gradients are for atoms at rest. Vzz is the tensor's principal value of largest size. A coupling is the size of eQVzz/h, for the isotope's tabulated quadrupole moment Q (Stone, IAEA, INDC(NDS)-0833, 2021). A site's number counts its element's sites in the structure's order.", "Our tests had no ²H, and no ¹⁴N in a molecule. Where water or a CH₃, NH₃ or NH₄ group turns, a measured coupling is an average, and can be far smaller.", "The remaining notes are on the crystal's structure and ground state.", "In a crystal of molecules, the gap in r²SCAN+rVV10 was typically 35 to 45% narrower than by G₀W₀ in our tests."], "caution": "Some of these results are doubtful; see the notes after them.", "structure": {"cell": {"a": 8.117, "b": 7.088, "c": 9.641, "beta": 103.27}, "sites": [["C", "2a", 0.1142, 0, 0.1558], ["C", "2a", 0.1323, 0.8254, 0.2482], ["C", "2a", 0.2042, 0.1974, 0.3676], ["C", "2a", 0.2208, 0.0245, 0.4613], ["C", "2a", 0.239, 0.3144, 0.1356], ["C", "2a", 0.3133, 0.5615, 0.6237], ["C", "2a", 0.3577, 0.4086, 0.7429], ["H", "2a", -0.0187, 0.9161, 0.3851], ["H", "2a", -0.0126, 0.0613, 0.1394], ["H", "2a", 0.0391, 0.7197, 0.2004], ["H", "2a", 0.0781, 0.2604, 0.347], ["H", "2a", 0.1275, 0.7496, 0.4564], ["H", "2a", 0.1186, 0.3876, 0.1239], ["H", "2a", 0.1409, 0.9678, 0.0524], ["H", "2a", 0.1873, 0.0588, 0.5614], ["H", "2a", 0.2096, 0.0471, 0.8021], ["H", "2a", 0.2278, 0.8412, 0.8629], ["H", "2a", 0.2592, 0.766, 0.2622], ["H", "2a", 0.2583, 0.2697, 0.0323], ["H", "2a", 0.2984, 0.3016, 0.4155], ["H", "2a", 0.3431, 0.4048, 0.1879], ["H", "2a", 0.3495, 0.9693, 0.4845], ["H", "2a", 0.3591, 0.0864, 0.2438], ["H", "2a", 0.422, 0.5923, 0.9488], ["H", "2a", 0.4144, 0.7547, 0.057], ["O", "2a", 0.1456, 0.9345, 0.814], ["O", "2a", 0.1595, 0.5674, 0.5567], ["O", "2a", 0.2485, 0.2889, 0.7512], ["O", "2a", 0.3439, 0.672, 0.9845], ["O", "2a", 0.4294, 0.6631, 0.6025], ["O", "2a", 0.5042, 0.4225, 0.8243], ["N", "2a", 0.1057, 0.8724, 0.391], ["N", "2a", 0.238, 0.1458, 0.2265]], "relaxed_in": "r²SCAN+rVV10", "starting_structure": "a measured one from the Crystallography Open Database"}, "values": {"sites": {"C1": {"Vzz_1e21_V_per_m2": 3.58, "asymmetry": 0.35}, "C2": {"Vzz_1e21_V_per_m2": 3.21, "asymmetry": 0.44}, "C3": {"Vzz_1e21_V_per_m2": 3.81, "asymmetry": 0.3}, "C4": {"Vzz_1e21_V_per_m2": 3.5, "asymmetry": 0.44}, "C5": {"Vzz_1e21_V_per_m2": 3.94, "asymmetry": 0.06}, "C6": {"Vzz_1e21_V_per_m2": 3.68, "asymmetry": 0.26}, "C7": {"Vzz_1e21_V_per_m2": 3.88, "asymmetry": 0.33}, "H1": {"Vzz_1e21_V_per_m2": 2.31, "asymmetry": 0.04, "isotope": "2H", "quadrupole_coupling_size_MHz": 0.16, "highest_NQR_line_MHz": 0.121}, "H2": {"Vzz_1e21_V_per_m2": 2.59, "asymmetry": 0.06, "isotope": "2H", "quadrupole_coupling_size_MHz": 0.179, "highest_NQR_line_MHz": 0.137}, "H3": {"Vzz_1e21_V_per_m2": 2.67, "asymmetry": 0.07, "isotope": "2H", "quadrupole_coupling_size_MHz": 0.185, "highest_NQR_line_MHz": 0.142}, "H4": {"Vzz_1e21_V_per_m2": 2.54, "asymmetry": 0.08, "isotope": "2H", "quadrupole_coupling_size_MHz": 0.175, "highest_NQR_line_MHz": 0.135}, "H5": {"Vzz_1e21_V_per_m2": 1.7, "asymmetry": 0.05, "isotope": "2H", "quadrupole_coupling_size_MHz": 0.117, "highest_NQR_line_MHz": 0.089}, "H6": {"Vzz_1e21_V_per_m2": 2.65, "asymmetry": 0.07, "isotope": "2H", "quadrupole_coupling_size_MHz": 0.183, "highest_NQR_line_MHz": 0.14}, "H7": {"Vzz_1e21_V_per_m2": 2.54, "asymmetry": 0.08, "isotope": "2H", "quadrupole_coupling_size_MHz": 0.176, "highest_NQR_line_MHz": 0.135}, "H8": {"Vzz_1e21_V_per_m2": 2.68, "asymmetry": 0.06, "isotope": "2H", "quadrupole_coupling_size_MHz": 0.185, "highest_NQR_line_MHz": 0.141}, "H9": {"Vzz_1e21_V_per_m2": 3.75, "asymmetry": 0.11, "isotope": "2H", "quadrupole_coupling_size_MHz": 0.259, "highest_NQR_line_MHz": 0.201}, "H10": {"Vzz_1e21_V_per_m2": 3.42, "asymmetry": 0.12, "isotope": "2H", "quadrupole_coupling_size_MHz": 0.237, "highest_NQR_line_MHz": 0.184}, "H11": {"Vzz_1e21_V_per_m2": 2.65, "asymmetry": 0.05, "isotope": "2H", "quadrupole_coupling_size_MHz": 0.183, "highest_NQR_line_MHz": 0.14}, "H12": {"Vzz_1e21_V_per_m2": 2.69, "asymmetry": 0.07, "isotope": "2H", "quadrupole_coupling_size_MHz": 0.186, "highest_NQR_line_MHz": 0.143}, "H13": {"Vzz_1e21_V_per_m2": 2.75, "asymmetry": 0.09, "isotope": "2H", "quadrupole_coupling_size_MHz": 0.19, "highest_NQR_line_MHz": 0.147}, "H14": {"Vzz_1e21_V_per_m2": 2.78, "asymmetry": 0.06, "isotope": "2H", "quadrupole_coupling_size_MHz": 0.192, "highest_NQR_line_MHz": 0.147}, "H15": {"Vzz_1e21_V_per_m2": 2.65, "asymmetry": 0.07, "isotope": "2H", "quadrupole_coupling_size_MHz": 0.183, "highest_NQR_line_MHz": 0.14}, "H16": {"Vzz_1e21_V_per_m2": 2.24, "asymmetry": 0.12, "isotope": "2H", "quadrupole_coupling_size_MHz": 0.155, "highest_NQR_line_MHz": 0.121}, "H17": {"Vzz_1e21_V_per_m2": 3.96, "asymmetry": 0.12, "isotope": "2H", "quadrupole_coupling_size_MHz": 0.274, "highest_NQR_line_MHz": 0.213}, "H18": {"Vzz_1e21_V_per_m2": 3.07, "asymmetry": 0.14, "isotope": "2H", "quadrupole_coupling_size_MHz": 0.212, "highest_NQR_line_MHz": 0.167}, "O1": {"Vzz_1e21_V_per_m2": -13.3, "asymmetry": 0.86, "isotope": "17O", "quadrupole_coupling_size_MHz": 8.22, "highest_NQR_line_MHz": 2.23}, "O2": {"Vzz_1e21_V_per_m2": -10.8, "asymmetry": 0.76, "isotope": "17O", "quadrupole_coupling_size_MHz": 6.66, "highest_NQR_line_MHz": 1.83}, "O3": {"Vzz_1e21_V_per_m2": -13.9, "asymmetry": 0.26, "isotope": "17O", "quadrupole_coupling_size_MHz": 8.58, "highest_NQR_line_MHz": 2.54}, "O4": {"Vzz_1e21_V_per_m2": -13.0, "asymmetry": 0.85, "isotope": "17O", "quadrupole_coupling_size_MHz": 8.04, "highest_NQR_line_MHz": 2.18}, "O5": {"Vzz_1e21_V_per_m2": -13.8, "asymmetry": 0.21, "isotope": "17O", "quadrupole_coupling_size_MHz": 8.56, "highest_NQR_line_MHz": 2.55}, "O6": {"Vzz_1e21_V_per_m2": -12.0, "asymmetry": 0.61, "isotope": "17O", "quadrupole_coupling_size_MHz": 7.45, "highest_NQR_line_MHz": 2.11}, "N1": {"Vzz_1e21_V_per_m2": -3.64, "asymmetry": 0.86, "Vzz_axis": "at 43° to the line to its nearest atom, an H", "isotope": "14N", "quadrupole_coupling_size_MHz": 1.8, "highest_NQR_line_MHz": 1.74}, "N2": {"Vzz_1e21_V_per_m2": -3.07, "asymmetry": 0.16, "Vzz_axis": "towards a neighbouring H", "isotope": "14N", "quadrupole_coupling_size_MHz": 1.52, "highest_NQR_line_MHz": 1.2}}}, "ground_state": {"method": "r²SCAN+rVV10", "program": "dft", "energy_above_hull_meV_per_atom": 115, "magnetic_order": "none"}, "notes_on_the_results": {"notes": ["By Löwdin's projections, N1's p orbital along the axis of Vzz holds 1.45 electrons, and the two across it 1.26 each on average; N2's p orbital along the axis of Vzz holds 1.38 electrons, and the two across it 1.22 each on average. These counts move charge from anions to cations, so they compare only between sites with like neighbours, and to about 0.03 electron. In our tests an imbalance of under 0.2 electron followed the gradient poorly.", "Where the asymmetry is near 1, Vzz's sign and axis say little."]}, "run_times": {"this_property": ["r²SCAN+rVV10 single point with electric field gradients (66 atoms, 80 k-points): 26 s on 16 vCPUs (AMD EPYC).", "r²SCAN+rVV10 single point (66 atoms, 80 k-points): 45 s on 16 vCPUs (Intel Xeon).", "Together these used 19 vCPU-minutes."]}}